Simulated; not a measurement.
{"formula": "NbPd2", "space_group": "Immm", "property": "dilute substitutional solute", "of": {"solute": "Cu"}, "method": {"name": "r²SCAN supercell, relaxed in a fixed cell and corrected for its strain", "program": "dft", "known_error": "In pure non-magnetic metals, plain r²SCAN missed 22 measured heats of solution by 0.13 eV on average and up to 0.5, 32 changes of volume by 0.6 Å³ and up to 3.8, with transition metals' the worst, and 18 bindings with a vacancy by 0.07 eV and up to 0.2, and all three heats at saturation were 0.3 to 0.7 eV too high; no compound was checked."}, "notes": ["One atom of Cu took the place of one of Pd or Nb in a supercell of 48 atoms that repeats every 9.7 Å, and the atoms were relaxed in the fixed cell. Each of two unlike sites was calculated."], "values": {"replaces": "Pd", "heat_of_solution_from_its_element_eV": 0.01, "chemical_potential_of_the_replaced_atom_for_that_heat_from_its_element_eV": -0.63, "heat_of_solution_at_saturation_eV": 0.01, "change_of_volume_Å3_per_solute_atom": -2.4}, "structure": {"cell": {"a": 2.827, "b": 3.93, "c": 8.41}, "sites": [["Nb", "2a", 0, 0, 0], ["Pd", "4i", 0, 0, 0.3336]], "relaxed_in": "r²SCAN", "starting_structure": "a calculated one from the Materials Project"}, "ground_state": {"method": "r²SCAN", "program": "dft", "energy_above_hull_meV_per_atom": 0, "magnetic_order": "none"}, "notes_on_the_results": {"notes": ["Its heat of solution on Pd is 0.01 eV, counted from fcc Cu (space group Fm-3m). That is for the growth of the host that favours the solute most, with a chemical potential, counted from the element at 0 K, of −0.63 eV for Pd, in equilibrium with solid Nb₂Pd from the Materials Project. The heat would be 0.89 eV on Nb, in the growth that favours each. So those differences needn't be site preferences. The Cu prefers the site of Pd to that of Nb by 1.22 eV where the host is grown poorest in Pd, and the site of Pd to that of Nb by 0.71 eV where it is poorest in Nb. None of the compounds of Cu that were calculated would form first in that growth, so the heat at saturation is the same. With little or no cost even then, it may dissolve far beyond the dilute limit, or form a compound that isn't listed.", "With the Cu on Pd, relaxing moves the nearest atoms: 5 Nb by under 0.01 Å; 7 Pd by 0.05 Å inwards on average. The Cu ends 0.02 Å off the site, and as nearest neighbours has 7 Pd at 2.74 to 2.81 Å and 5 Nb at 2.81 Å. By the cell's stress and the host's bulk modulus, each atom of Cu would shrink the crystal by 2.4 Å³, or 15% of a mean atom's volume. The Cu has next to no moment.", "On Nb the Cu would change the volume by −4.4 Å³, and has 10 Pd at 2.76 to 2.82 Å and 2 Nb at 2.79 Å.", "No site between the atoms was calculated. Each cell was relaxed again after the Cu had been pushed 0.3 Å off its place, so that no symmetry could hold it. That gained no more than 0.02 eV. A lower form may still have been missed. Zero-point motion and the entropy of vibrations are left out."]}, "run_times": {"this_property": ["Choice of a supercell: 3 s on 16 vCPUs (AMD EPYC).", "r²SCAN single point (3 atoms, 3,072 k-points): 14 s on 16 vCPUs (AMD EPYC).", "r²SCAN single point, 6 runs: from 19 s (3 atoms, 3,072 k-points) to 3.0 min (48 atoms, 192 k-points) on 16 vCPUs (Intel Xeon), summing to 7.1 min.", "r²SCAN relaxation in a fixed cell, 6 runs (48 atoms, 3×3×3 k-mesh): from 30 s to 2.5 min (both of those: 5 steps) on 16 vCPUs (Intel Xeon), summing to 7.6 min.", "Together these used 4.0 vCPU-hours.", "Its runs, timed or not, include those on the perfect crystal, but not any shared ones behind its elements' energies and its competing phases."]}}